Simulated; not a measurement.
{"formula": "Ti4NbMn5", "space_group": "P4/mmm", "property": "magnetic ground state among collinear orders", "method": {"name": "r²SCAN", "program": "dft", "known_error": "On metals of V to Ni other than oxides and halides in our tests, it told rightly whether a magnet has a net moment or is an antiferromagnet in 82 of 96, made strong magnets' net moments 14% too large on average, and gave moments to 13 of 22 that have no magnetic order. Its competing phases and elements may have used any of our builds. Put on one zero, their energies agreed within 0.13 meV per atom in nine of ten, but about one magnetic run in fifty ended in another state."}, "notes": ["The moments are spins alone, and a site's is that within a sphere whose radius is about 0.4 of its atom's shortest bond.", "A label such as Ti1 counts that element's sites, in the structure's order.", "Moments that are too large can reverse the polarisation's sign, as they do in iron.", "In our tests r²SCAN made most magnetic metals' net moments too large, a few by over half. A weak moment can be several times too large, and even a large one may not be real."], "caution": "Some of these results are doubtful; see the notes after them.", "structure": {"cell": {"a": 3.028, "c": 15.204}, "sites": [["Ti", "2g", 0, 0, 0.1946], ["Ti", "2g", 0, 0, 0.4043], ["Nb", "1a", 0, 0, 0], ["Mn", "1d", 0.5, 0.5, 0.5], ["Mn", "2h", 0.5, 0.5, 0.1004], ["Mn", "2h", 0.5, 0.5, 0.3]], "relaxed_in": "r²SCAN", "starting_structure": "a calculated one from the Alexandria database"}, "values": {"magnetic_order": "ferrimagnetic", "kind_of_order_is_decided_in_this_method": false, "net_moment_μB_per_formula_unit": 3.78, "magnetisation_T": 0.32, "site_moments_μB": {"Ti1": -0.58, "Ti2": -0.78, "Nb": -0.23, "Mn1": 1.51, "Mn2": 0.5, "Mn3": 2.73}, "spin_polarisation_at_fermi_level_percent": -65, "list_of_orders": [{"order": "parallel spins on Mn1 and Mn3 with Ti1 and Ti2 opposed", "energy_meV_per_magnetic_atom": 0}, {"order": "spins opposed in none of the Mn1–Mn1 pairs at 3.03 Å, none of the Mn3–Mn3 pairs at 6.08 Å and all at 9.12 Å", "energy_meV_per_magnetic_atom": 1.0}, {"order": "spins opposed in all of the Mn3–Mn3 pairs at 6.08 Å and all at 9.12 Å (2.8 μB on only 2/3 of the Mn)", "energy_meV_per_magnetic_atom": 43}, {"order": "spins opposed in all of the Mn1–Mn1 pairs at 3.03 Å, none of the Mn3–Mn3 pairs at 6.08 Å and none at 9.12 Å (0.4 to 2.4 μB on Mn)", "energy_meV_per_magnetic_atom": 216}]}, "ground_state": {"method": "r²SCAN", "program": "dft", "energy_above_hull_meV_per_atom": 18}, "notes_on_the_results": {"notes": ["By their coarse meshes of k-points, the list's energies can be several meV off.", "The polarisation is averaged over about 0.1 eV, and is negative since it favours the minority spin.", "The magnetic order is undecided, since the lowest states are too close to rank with confidence. One of them has opposed spins and no net moment, and the values are for another.", "This is the lowest state found from 36 collinear starts. The list's distances and energies, per magnetic atom, are from rougher runs with fewer k-points, on the structure relaxed from parallel spins. With the two compared states relaxed and with the full k-points, the best other state whose large spins aren't parallel lies 0.3 meV per magnetic atom higher. The best other state turns over less often than the simplest orders do, as with two layers up and two down, or unevenly, as with one spin in four. Against parallel spins, the lowest of the simplest lies at +29 meV per magnetic atom with the full k-points. The list leaves out further states, from +73 up. The atoms that count as magnetic here are 3/5 of the Mn."]}}